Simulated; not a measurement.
{"formula": "TaRhSn", "space_group": "F-43m", "property": "dielectric response", "method": {"name": "r²SCAN perturbation theory, at 0 K", "program": "dft"}, "notes": ["In our tests on crystals that have gaps under 1.5 eV and no Pb or Bi, the electronic permittivity was up to 40% off.", "The indices and the reflectance, at normal incidence, hold well below the gap and above the vibrations, and the polarisability is by Clausius and Mossotti's relation.", "The listed frequencies are harmonic, at Γ and transverse, with each degenerate set given once. Stability away from Γ wasn't calculated.", "The static permittivity is for a cell that keeps its shape, so it leaves out any part from a piezoelectric strain.", "The values leave out spin–orbit coupling.", "The remaining notes are on the crystal's structure and ground state.", "In an intermetallic compound, boride, carbide or silicide of a transition metal, the gap in r²SCAN can be too wide as well as too narrow.", "With spin–orbit coupling a gap in r²SCAN is usually too narrow, so it needn't be nearer the real one than the gap without."], "caution": "Some of these results are doubtful; see the notes after them.", "values": {"static_permittivity": 26.7, "electronic_permittivity": 18.3, "ionic_permittivity": 8.35, "refractive_index": 4.28, "principal_refractive_indices": [4.281, 4.281, 4.281], "birefringence": 0.0, "reflectance_below_the_gap": 0.386, "electronic_polarisability_Å3_per_formula_unit": 11.9, "static_permittivity_tensor": [[26.7, 0, 0], [0, 26.7, 0], [0, 0, 26.7]], "electronic_permittivity_tensor": [[18.3, 0, 0], [0, 18.3, 0], [0, 0, 18.3]], "born_charges_e": [{"site": "Ta", "mean": 4.15}, {"site": "Rh", "mean": -5.68}, {"site": "Sn", "mean": 1.53}], "infrared_active_frequencies_cm-1": [162, 223], "permittivity_that_each_adds": [2.24, 6.11], "other_optical_frequencies_cm-1": [], "highest_polar_longitudinal_frequency_cm-1": 260}, "structure": {"cell": {"a": 6.155}, "sites": [["Ta", "4a", 0, 0, 0], ["Rh", "4c", 0.25, 0.25, 0.25], ["Sn", "4b", 0.5, 0.5, 0.5]], "relaxed_in": "r²SCAN", "starting_structure": "a calculated one from the Materials Project"}, "ground_state": {"method": "r²SCAN", "program": "dft", "energy_above_hull_meV_per_atom": 0, "magnetic_order": "none"}, "notes_on_the_results": {"notes": ["The k-mesh may be coarse for the vibrations. It wasn't refined further, since a small error in their forces would change the static permittivity by under 4%.", "Of the 8.35 that the ions add to the mean permittivity, 6.11 comes from the vibration at 223 cm⁻¹ (kinetic energy 69% Rh and 27% Sn) and 2.24 from that at 162 cm⁻¹ (51% Ta and 43% Sn). The polar vibrations' mean frequency, weighted by what each adds and taken over inverse squares, is 200 cm⁻¹.", "The lowest optical vibration's kinetic energy is 51% Ta and 43% Sn, and the highest one's 69% Rh and 27% Sn."], "on_the_method": {"known_error": "In our tests against measurements, in r²SCAN, electronic permittivities over 5, in transition metals' compounds, were typically 16% too high (12 crystals), and static ones from 20 to 40 were 16% off (20, mostly measured at room temperature)."}}, "run_times": {"this_property": ["r²SCAN DFPT Γ-point phonons, permittivity and Born charges with their ground state (3 atoms, 6×6×6 k-mesh, 8×8×8 k-mesh for the density and further k-points of its own for the field's response): 17 s on 4 vCPUs (Intel Xeon 6975P-C)."]}}